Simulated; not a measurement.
{"material": "amorphous Zr₉₄Nb₆ oxide", "family": "amorphous high-κ oxides", "design": {"base": "Zr", "second": "Nb", "second_percent": 6, "third": null, "third_percent": 0, "fourth": null, "fourth_percent": 0, "nitrogen": 0}, "nominal_atomic_percent": {"Nb": 1.98, "O": 67.0, "Zr": 31.02}, "method": "One cell of this glass, which learned potentials quenched from the melt and DFT then relaxed. One cell's values scatter about the glass's. Springs kept the hot anions from pairing. So fast a quench leaves more disorder than a real glass has, and the composition may really crystallise or unmix. VASP then calculated the cells in r²SCAN+rVV10 at one k-point, without spin. A cell counts as relaxed if no force is over 0.15 eV/Å. A learned potential proposes how the ions follow a strain or a field, and directions in which it slides are pinned. That can leave one cell's modulus a fifth too high. The moduli are Voigt's averages, an upper bound. Neighbours are counted within 1.32 times the cation's usual distance to its three nearest anions, and their means are over the cations. The mean bond length averages each kind of bond's median. The formation energy is from the elements' crystals and molecules, whose runs had their own cutoff and k-meshes, with no correction. The electrons' responses are plain r²SCAN's. The spectrum is of independent electrons on a finer mesh, with the empty bands raised by HSE06's shift. Tauc's line is fitted where α is 30,000 to 200,000 per cm, and no gap is given where it ends well below the cells' lowest transitions. The index is at 633 nm, from ε∞ in a finite field, with that spectrum's dispersion.", "check_against_measurements": {"summary": "Against measurements on dense films and bulk glasses of oxides and oxynitrides, this method's mean error, and its root-mean-square error in a change, were: density 1% low and 5% (45 cases); Young's modulus 18% low and 21% (29 cases); index 1% high and 3% (34 cases); dielectric constant κ 3% low and 37% (76 cases); Tauc gap 13% low and 23% (31 cases, and 1 with no value). Over amorphous materials of all sorts, they were 1% high and 2% for 50 bond lengths, and 1% high and 13% for 53 coordination numbers. No formation energy or thermal conductivity was compared.", "properties": {"density": {"bar": "met", "least_change_taken_as_resolved": "12%"}, "Young's modulus": {"bar": "missed, with an error in a change of 21% (23% among films), against a bar of 11% and 64% for predicting no change", "least_change_taken_as_resolved": "26%"}, "refractive index": {"bar": "missed, with an error in a change of 4.1% among films, against a bar of 3.5% and 19% for predicting no change", "least_change_taken_as_resolved": "7%"}, "dielectric constant κ": {"bar": "missed, with an error in a change of 37% (45% among films), against a bar of 15% and 90% for predicting no change", "least_change_taken_as_resolved": "57%"}, "Tauc gap": {"bar": "missed, with an error in a change of 23%, against a bar of 9% and 39% for predicting no change", "least_change_taken_as_resolved": "26%"}, "mean bond length": {"bar": "missed, with an error in a change of 2.7% among films, against a bar of 2% and 22% for predicting no change", "least_change_taken_as_resolved": "4%"}, "mean coordination number": {"bar": "missed, with an error in a change of 13% (15% among films), against a bar of 10% and 69% for predicting no change", "least_change_taken_as_resolved": "17%"}}}, "known_limit": "In the comparison with measurements, five of nine films with much La or Zr had a calculated κ of 1.6 to 1.8 times the measured one, though two of LaLuO₃ had a third too little. So a rise in κ that comes from adding either may not be real.", "atoms_in_the_cell": {"Nb": 2, "O": 67, "Zr": 31}, "density_g_per_cm3": 5.372, "youngs_modulus_gpa": 141.187, "mean_coordination": 6.424, "mean_bond_length_angstrom": 2.122, "formation_energy_ev_per_atom": -3.591, "static_dielectric_constant": 22.515, "refractive_index": 2.185, "tauc_gap_ev": 4.717, "bulk_modulus_gpa": 128.514, "shear_modulus_gpa": 53.606, "electronic_dielectric_constant": 4.603, "hse06_gap_between_levels_at_gamma_ev": 4.436, "failures": [], "structure_from_the_learned_potential": {"cubic_cell_side_angstrom": 10.816, "positions_angstrom": {"Nb": [[6.547, 1.334, 6.36], [2.934, 5.506, 0.392]], "O": [[5.391, 8.288, 5.661], [10.131, 10.404, 4.161], [6.869, 1.306, 0.548], [2.51, 10.149, 7.809], [0.023, 9.715, 7.933], [10.637, 8.173, 5.379], [0.06, 4.808, 6.561], [7.789, 4.303, 8.496], [1.558, 0.316, 3.374], [2.433, 1.635, 6.255], [4.064, 5.767, 9.646], [5.035, 5.16, 5.747], [2.684, 4.302, 7.624], [2.879, 6.528, 6.02], [0.075, 2.825, 4.324], [8.314, 9.398, 7.494], [7.672, 0.206, 5.36], [10.405, 0.981, 6.554], [1.757, 3.96, 10.214], [8.528, 7.086, 8.401], [3.316, 3.944, 1.406], [7.826, 6.092, 5.782], [7.349, 4.171, 0.288], [4.861, 6.064, 3.301], [1.771, 8.856, 1.789], [9.366, 7.243, 0.021], [6.036, 6.366, 7.928], [0.87, 6.938, 7.663], [1.593, 6.582, 10.058], [4.815, 2.509, 10.668], [8.023, 8.563, 5.088], [8.022, 9.748, 10.191], [6.547, 6.702, 10.795], [2.813, 9.445, 5.021], [5.832, 8.988, 8.244], [8.098, 3.054, 5.937], [3.324, 8.954, 10.162], [0.419, 8.909, 10.237], [2.47, 4.466, 4.1], [10.399, 5.627, 4.046], [9.548, 0.029, 1.534], [0.249, 2.862, 8.152], [4.734, 8.717, 3.043], [4.988, 0.782, 7.546], [1.871, 7.275, 3.898], [10.232, 7.996, 2.668], [8.625, 2.233, 2.933], [3.996, 6.998, 1.035], [5.454, 2.76, 5.697], [3.978, 2.089, 3.501], [8.829, 2.226, 10.104], [1.388, 5.832, 1.629], [3.579, 0.613, 1.235], [7.317, 1.572, 7.989], [0.831, 1.237, 10.18], [7.412, 8.574, 2.61], [0.883, 2.471, 1.667], [2.862, 1.721, 8.97], [5.618, 8.987, 0.595], [9.898, 4.245, 1.524], [5.359, 3.732, 8.128], [3.653, 7.772, 8.007], [7.653, 5.943, 2.743], [5.039, 0.023, 5.27], [6.239, 0.198, 2.705], [5.979, 3.519, 2.703], [10.091, 4.848, 9.73]], "Zr": [[10.104, 2.962, 6.183], [8.211, 5.732, 9.911], [1.037, 0.892, 8.169], [3.051, 0.718, 4.616], [6.007, 7.193, 1.888], [10.468, 2.976, 10.618], [0.351, 7.486, 0.887], [2.67, 2.207, 0.13], [0.89, 6.427, 5.589], [4.335, 9.665, 7.034], [7.191, 7.766, 6.935], [6.412, 9.655, 4.186], [9.359, 8.781, 9.251], [0.962, 9.137, 3.687], [4.45, 4.096, 4.024], [1.753, 8.454, 8.75], [8.01, 3.941, 2.18], [3.657, 9.414, 1.239], [3.839, 2.562, 7.521], [6.844, 2.684, 9.714], [0.867, 4.982, 8.521], [6.865, 4.523, 6.706], [5.067, 7.77, 9.723], [8.879, 7.082, 3.888], [5.296, 1.818, 1.768], [7.683, 10.366, 1.178], [10.362, 1.212, 2.907], [4.086, 5.77, 7.511], [9.607, 9.954, 6.091], [0.835, 4.258, 2.915], [3.801, 7.407, 4.435]]}}, "structure_relaxed_by_dft": {"cubic_cell_side_angstrom": 10.809, "positions_angstrom": {"Nb": [[6.568, 1.382, 6.328], [2.96, 5.481, 0.408]], "O": [[5.397, 8.306, 5.662], [10.162, 10.413, 4.182], [6.851, 1.287, 0.53], [2.529, 10.144, 7.83], [0.048, 9.705, 7.923], [10.615, 8.157, 5.366], [0.05, 4.798, 6.565], [7.772, 4.297, 8.475], [1.57, 0.297, 3.33], [2.412, 1.619, 6.238], [4.075, 5.757, 9.649], [5.012, 5.219, 5.721], [2.675, 4.299, 7.621], [2.851, 6.534, 6.044], [0.051, 2.811, 4.345], [8.326, 9.386, 7.504], [7.672, 0.209, 5.361], [10.38, 0.991, 6.579], [1.782, 3.961, 10.222], [8.505, 7.069, 8.398], [3.385, 3.92, 1.401], [7.817, 6.101, 5.769], [7.3, 4.171, 0.283], [4.854, 6.045, 3.281], [1.792, 8.825, 1.79], [9.376, 7.219, 0.015], [6.026, 6.372, 7.921], [0.842, 6.939, 7.666], [1.611, 6.571, 10.055], [4.808, 2.484, 10.623], [8.022, 8.579, 5.096], [8.029, 9.717, 10.164], [6.557, 6.708, 10.787], [2.818, 9.441, 5.015], [5.835, 9.004, 8.246], [8.035, 3.028, 5.92], [3.336, 8.944, 10.169], [0.435, 8.897, 10.243], [2.453, 4.466, 4.096], [10.377, 5.624, 4.035], [9.489, 10.806, 1.56], [0.242, 2.862, 8.175], [4.735, 8.692, 3.059], [4.996, 0.814, 7.541], [1.881, 7.257, 3.907], [10.242, 7.993, 2.66], [8.635, 2.25, 2.914], [4.012, 7.002, 1.024], [5.41, 2.798, 5.68], [3.974, 2.089, 3.487], [8.809, 2.229, 10.118], [1.421, 5.805, 1.637], [3.582, 0.614, 1.24], [7.323, 1.559, 7.975], [0.833, 1.227, 10.182], [7.419, 8.563, 2.626], [0.855, 2.477, 1.672], [2.853, 1.719, 8.951], [5.639, 8.993, 0.616], [9.884, 4.282, 1.49], [5.334, 3.75, 8.098], [3.662, 7.767, 8.009], [7.649, 5.948, 2.736], [5.046, 0.062, 5.268], [6.213, 0.204, 2.706], [5.999, 3.503, 2.722], [10.086, 4.837, 9.708]], "Zr": [[10.072, 2.961, 6.2], [8.212, 5.714, 9.911], [1.039, 0.882, 8.16], [3.042, 0.712, 4.588], [6.012, 7.177, 1.895], [10.463, 2.967, 10.594], [0.37, 7.462, 0.888], [2.669, 2.184, 0.114], [0.879, 6.418, 5.593], [4.346, 9.694, 7.045], [7.184, 7.785, 6.936], [6.399, 9.659, 4.189], [9.373, 8.752, 9.24], [0.977, 9.118, 3.682], [4.446, 4.083, 4.014], [1.763, 8.441, 8.752], [8.002, 3.953, 2.168], [3.669, 9.405, 1.253], [3.826, 2.561, 7.491], [6.824, 2.668, 9.694], [0.874, 4.985, 8.521], [6.84, 4.554, 6.694], [5.071, 7.759, 9.72], [8.867, 7.11, 3.882], [5.291, 1.826, 1.756], [7.626, 10.323, 1.15], [10.349, 1.195, 2.88], [4.078, 5.769, 7.518], [9.609, 9.95, 6.088], [0.787, 4.257, 2.935], [3.811, 7.37, 4.463]]}}, "run_times": ["melt and quench on the learned potential PET-MAD-S 1.6 (with VASP's single points, to correct its pressure), 6 runs (100 atoms): 5,667 to 8,609 s each on 4 vCPUs (AMD EPYC).", "r²SCAN+rVV10 relaxation in VASP, 6 runs (100 atoms): 278 to 1,857 s each on 16 vCPUs (AMD EPYC, Intel Xeon).", "r²SCAN response to a field in VASP, 4 runs (100 atoms): 2,115 to 2,640 s each on 16 vCPUs (AMD EPYC, Intel Xeon).", "r²SCAN+rVV10 force constants in VASP, 4 runs (100 atoms): 465 to 1,065 s each on 16 vCPUs (AMD EPYC, Intel Xeon).", "r²SCAN+rVV10 elastic constants in VASP, 6 runs (100 atoms): 738 to 1,284 s each on 16 vCPUs (AMD EPYC, Intel Xeon).", "HSE06 levels in VASP, 4 runs (100 atoms): 183 to 360 s each on 16 vCPUs (AMD EPYC, Intel Xeon).", "r²SCAN optical spectrum in VASP, 4 runs (100 atoms): 673 to 1,058 s each on 16 vCPUs (AMD EPYC, Intel Xeon)."]}